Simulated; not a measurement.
{"formula": "MgNi5As3", "space_group": "Cmcm", "property": "plasma frequency and Fermi velocity", "method": {"name": "r²SCAN", "program": "The DFT code and BoltzTraP2 26.3.1", "known_error": "In our tests on 28 metals, its plasma frequencies missed the measured ones by 13% in the median and were mostly too high, most of all in the magnets Fe and FeSn, at 1.7 and 2.6 times the measured."}, "notes": ["BoltzTraP2 interpolated the bands from 2520 irreducible k-points. The sums over the Fermi surface are at 300 K, without spin–orbit coupling. The plasma frequency is Drude's, unscreened. All electrons are taken to have one mean free path λ, which isn't calculated. Correlations that make electrons heavier are left out."], "structure": {"cell": {"a": 3.57, "b": 12.417, "c": 11.605}, "sites": [["Mg", "4c", 0, 0.084, 0.25], ["Ni", "4a", 0, 0, 0], ["Ni", "8f", 0, 0.1961, 0.562], ["Ni", "8f", 0, 0.4479, 0.1437], ["As", "4c", 0, 0.8628, 0.25], ["As", "8f", 0, 0.3788, 0.5514]], "relaxed_in": "r²SCAN", "starting_structure": "a calculated one from the Alexandria database"}, "values": {"plasma_frequency_eV": 2.46, "rms_fermi_velocity_1e5_m_per_s": 2.76, "resistivity_times_mean_free_path_1e-16_ohm_m2": 24.6, "lowest_plasma_frequency_eV": 2.23, "highest_plasma_frequency_eV": 2.78, "resistivity_times_mean_free_path_along_best_axis_1e-16_ohm_m2": 19.9, "resistivity_times_mean_free_path_along_worst_axis_1e-16_ohm_m2": 28.8}, "ground_state": {"method": "r²SCAN", "program": "dft", "energy_above_hull_meV_per_atom": 46, "magnetic_order": "none"}, "notes_on_the_results": {"notes": ["The plasma frequency is 2.78 eV along a, 2.33 along b and 2.23 along c, with a root mean square of 2.46. On their own k-mesh, these sums have 0.43 states per eV and atom at the Fermi level.", "The resistivity times λ is 19.9 × 10⁻¹⁶ Ω m² along a, 27.0 along b and 28.8 along c, with a harmonic mean of 24.6."]}, "run_times": {"this_property": ["r²SCAN single point with band energies, 13 runs (18 atoms, 192 k-points): from 27 s (bands at 165 k-points) to 2.0 min (bands at 497 k-points) on 16 vCPUs, summing to 15 min.", "BoltzTraP2, band interpolation and Boltzmann transport, 5 runs (18 atoms, 8 bands): from 3 s (68 irreducible k-points) to 32 s (2,520 irreducible k-points) on 4 vCPUs (Intel Xeon), summing to 48 s.", "Together these used 4.1 vCPU-hours."]}}